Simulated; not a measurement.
{"formula": "PtAu2Sn8", "space_group": "C2/m", "property": "orbital make-up of the electronic states", "method": {"name": "r²SCAN, with Löwdin's projections of the states", "program": "our DFT code", "known_error": "In our tests on 61 crystals, our DFT code and VASP agreed within 0.05 eV on a centre and 1 point on a share nine times in ten, but another choice of orbitals often changes a share by 10 to 60% of itself, and typically moves a centre by 0.1 eV, or by 0.3 for an early metal's d and 0.7 for a metal's p."}, "notes": ["Our DFT code projects the states on free atoms' orbitals, made orthogonal by Löwdin's method, and our own script averages over energy, so counts and shares are approximate.", "A shell's centre is the mean energy of the middle 80% of its filled states, over all its element's atoms, and its marks are the means around their 10% and 90% points. Its count includes its share of the bonds, so a formally empty shell has one too.", "Energies are from the Fermi level, and states are counted down to −12 eV, or −17 for Sn 5s and Sn 5p. A shell may have gaps between its marks, so its centre is a mean and needn't be a level. Weight in a distant band can pull a mark far out, and the centre too.", "Densities of states are of both spins, and are converged to about 5%, except beside narrow peaks and in dips. Those at the Fermi level are averaged over about 0.1 eV, so beside a steep edge they take in its tail.", "The rest of the states lies in shells that aren't named, such as most elements' outer s, or in no orbital, as between the atoms. Most metals' empty p shells aren't projected on, so their neighbours' counts and shares take in part of that weight.", "These states are calculated without spin–orbit coupling, which would split Au 5d, Pt 5d and Sn 5p.", "The remaining notes are on the crystal's structure and ground state.", "r²SCAN puts grey tin, the reference for Sn, about 0.1 eV per atom too far below white tin, the metal (against the real difference in Mehl et al., arXiv:2010.07168). So a metal's formation energy can be about 0.1 eV too high for each Sn atom, as our fit to measured intermetallics also finds, with a wide scatter. That changes its energy above the hull only where elemental Sn is a competing phase."], "values": {"filled_shells": {"Pt 5d": {"electrons_per_atom": 9.0, "centre_eV": -3.85, "lower_mark_eV": -5.6, "upper_mark_eV": -2.3}, "Au 5d": {"electrons_per_atom": 9.6, "centre_eV": -5.21, "lower_mark_eV": -6.4, "upper_mark_eV": -4.1}, "Sn 5s": {"electrons_per_atom": 1.6, "centre_eV": -7.01, "lower_mark_eV": -9.7, "upper_mark_eV": -2.3}, "Sn 5p": {"electrons_per_atom": 2.5, "centre_eV": -3.11, "lower_mark_eV": -7.7, "upper_mark_eV": -0.5}}, "states_at_the_fermi_level_per_eV_per_atom": 0.4, "mean_states_per_eV_per_atom_in_ranges_from_the_fermi_level": {"−1.5 to 0 eV": 0.48, "−0.3 to 0 eV": 0.43, "0 to 0.3 eV": 0.42, "0 to 1.5 eV": 0.42}, "shares_at_the_fermi_level_percent": {"Sn 5p": 76, "Sn 5s": 11, "Pt 5d": 3, "Au 5d": 3, "the rest": 7}, "states_at_the_fermi_level_per_eV_per_atom_of_its_element": {"Pt 5d": 0.15, "Au 5d": 0.06, "Sn 5s": 0.059, "Sn 5p": 0.42}}, "structure": {"cell": {"a": 26.31, "b": 3.731, "c": 5.669, "beta": 94.86}, "sites": [["Pt", "2a", 0, 0, 0], ["Au", "4i", 0.3694, 0, 0.4443], ["Sn", "4i", 0.0931, 0, 0.2245], ["Sn", "4i", 0.1736, 0, 0.8839], ["Sn", "4i", 0.2786, 0, 0.6805], ["Sn", "4i", 0.4658, 0, 0.2844]], "relaxed_in": "r²SCAN", "starting_structure": "a calculated one from the Alexandria database"}, "ground_state": {"method": "r²SCAN", "program": "our DFT code", "energy_above_hull_meV_per_atom": 62, "magnetic_order": "none"}, "notes_on_the_results": {"notes": ["Within 1.5 eV of the Fermi level the density of states, per eV and atom and averaged over about 0.1 eV, is highest (0.54) at −1.25 eV. Within 1.5 eV of the Fermi level it is lowest (0.37) at the upper end of that range."]}, "run_times": {"this_property": ["Our DFT code, r²SCAN single point with density of states (11 atoms, 700 k-points, 3,888-point k-mesh for the density of states): 2.0 min on 16 vCPUs (AMD EPYC)."]}}